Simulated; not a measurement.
{"series": "The ions of WOₙBr, in the gas", "what_changes": "the number of O ligands, n", "about": "These values are gathered from the members' own records, and the series may have further members that aren't given here. A pair of members is compared in the methods that have both. The methods disagree on it if two put it in opposite orders, each by more than any stated margin, and it's otherwise too close to tell if one is within that margin. Signs are counted likewise. A percentage is null where the mean size is within the margin. Agreement between methods doesn't show that they're right.", "quantities": [{"quantity": "the vertical ionisation energy, in eV", "methods_and_checks": ["Single points in PySCF, in a triple-zeta basis with diffuse functions (quadruple zeta for CCSD(T)), on ωB97X-D3(BJ) structures, with a shared spin–orbit shift and, unless the value is vertical, zero-point energy. A member may never have been made. The check that follows covers only the members that are marked as within it. On 24 measured vertical ionisation energies of transition metals' compounds (d⁰ and d¹⁰ halides and oxides, metallocenes and two carbonyls), ωB97M-V is off by a mean of 0.22 eV (2.3%), which passes the limit of 5% that was set beforehand, as do its trends."], "members": [{"member": "WBr", "note": "The spin–orbit shift, which is only rough for a transition metal's ions, is 0.14 eV for this value.", "ωB97M-V": 7.96, "PBE0-D3(BJ)": 8.0, "r²SCAN-D4": 7.99, "B2GP-PLYP-D3(BJ)": 7.87, "CCSD(T)": 7.92}, {"member": "WOBr", "ωB97M-V": 8.96, "PBE0-D3(BJ)": 9.0, "r²SCAN-D4": 8.96, "B2GP-PLYP-D3(BJ)": 8.84, "CCSD(T)": 8.91}, {"member": "WO2Br", "ωB97M-V": 9.96, "PBE0-D3(BJ)": 9.91, "r²SCAN-D4": 9.85, "B2GP-PLYP-D3(BJ)": 9.62, "CCSD(T)": 9.75}], "agreement": {"margin": 0.05, "all methods": {"on_each_member's_sign": {"agree": 3, "disagree": 0}, "on_each_pair's_order": {"agree": 3, "disagree": 0}}, "PBE0-D3(BJ) against ωB97M-V": {"on_each_member's_sign": {"agree": 3, "disagree": 0}, "on_each_pair's_order": {"agree": 3, "disagree": 0}, "mean_difference": 0.01, "mean_absolute_difference_as_percent_of_the_mean_size": 0.5, "mean_absolute_difference_in_changes_between_members_as_percent_of_their_mean_size": 4.5}, "r²SCAN-D4 against ωB97M-V": {"on_each_member's_sign": {"agree": 3, "disagree": 0}, "on_each_pair's_order": {"agree": 3, "disagree": 0}, "mean_difference": -0.0267, "mean_absolute_difference_as_percent_of_the_mean_size": 0.5, "mean_absolute_difference_in_changes_between_members_as_percent_of_their_mean_size": 7.0}, "B2GP-PLYP-D3(BJ) against ωB97M-V": {"on_each_member's_sign": {"agree": 3, "disagree": 0}, "on_each_pair's_order": {"agree": 3, "disagree": 0}, "mean_difference": -0.183, "mean_absolute_difference_as_percent_of_the_mean_size": 2.0, "mean_absolute_difference_in_changes_between_members_as_percent_of_their_mean_size": 12.5}, "CCSD(T) against ωB97M-V": {"on_each_member's_sign": {"agree": 3, "disagree": 0}, "on_each_pair's_order": {"agree": 3, "disagree": 0}, "mean_difference": -0.1, "mean_absolute_difference_as_percent_of_the_mean_size": 1.1, "mean_absolute_difference_in_changes_between_members_as_percent_of_their_mean_size": 8.5}}}, {"quantity": "the adiabatic ionisation energy, in eV", "methods_and_checks": ["Single points in PySCF, in a triple-zeta basis with diffuse functions (quadruple zeta for CCSD(T)), on ωB97X-D3(BJ) structures, with a shared spin–orbit shift and, unless the value is vertical, zero-point energy. A member may never have been made. Each ion has the lowest form that any start reached. Other isomers weren't searched for, and may lie lower. The check that follows covers only the members that are marked as within it. On 23 measured adiabatic ionisation energies of transition metals' compounds (small oxides, carbonyls, Cp compounds and three monofluorides), ωB97M-V is off by a mean of 0.22 eV (2.9%), which passes the limit of 5% that was set beforehand, as do its trends."], "members": [{"member": "WBr", "note": "The spin–orbit shift, which is only rough for a transition metal's ions, is 0.15 eV for this value.", "ωB97M-V": 7.81, "PBE0-D3(BJ)": 7.84, "r²SCAN-D4": 7.84, "B2GP-PLYP-D3(BJ)": 7.72, "CCSD(T)": 7.79}, {"member": "WOBr", "ωB97M-V": 8.42, "PBE0-D3(BJ)": 8.4, "r²SCAN-D4": 8.34, "B2GP-PLYP-D3(BJ)": 8.25, "CCSD(T)": 8.4}, {"member": "WO2Br", "ωB97M-V": 9.45, "PBE0-D3(BJ)": 9.32, "r²SCAN-D4": 9.27, "B2GP-PLYP-D3(BJ)": 9.1, "CCSD(T)": 9.28}], "agreement": {"margin": 0.05, "all methods": {"on_each_member's_sign": {"agree": 3, "disagree": 0}, "on_each_pair's_order": {"agree": 3, "disagree": 0}}, "PBE0-D3(BJ) against ωB97M-V": {"on_each_member's_sign": {"agree": 3, "disagree": 0}, "on_each_pair's_order": {"agree": 3, "disagree": 0}, "mean_difference": -0.04, "mean_absolute_difference_as_percent_of_the_mean_size": 0.7, "mean_absolute_difference_in_changes_between_members_as_percent_of_their_mean_size": 9.8}, "r²SCAN-D4 against ωB97M-V": {"on_each_member's_sign": {"agree": 3, "disagree": 0}, "on_each_pair's_order": {"agree": 3, "disagree": 0}, "mean_difference": -0.0767, "mean_absolute_difference_as_percent_of_the_mean_size": 1.1, "mean_absolute_difference_in_changes_between_members_as_percent_of_their_mean_size": 12.8}, "B2GP-PLYP-D3(BJ) against ωB97M-V": {"on_each_member's_sign": {"agree": 3, "disagree": 0}, "on_each_pair's_order": {"agree": 3, "disagree": 0}, "mean_difference": -0.203, "mean_absolute_difference_as_percent_of_the_mean_size": 2.4, "mean_absolute_difference_in_changes_between_members_as_percent_of_their_mean_size": 15.9}, "CCSD(T) against ωB97M-V": {"on_each_member's_sign": {"agree": 3, "disagree": 0}, "on_each_pair's_order": {"agree": 3, "disagree": 0}, "mean_difference": -0.07, "mean_absolute_difference_as_percent_of_the_mean_size": 0.8, "mean_absolute_difference_in_changes_between_members_as_percent_of_their_mean_size": 9.1}}}, {"quantity": "the adiabatic electron affinity, in eV", "methods_and_checks": ["Single points in PySCF, in a triple-zeta basis with diffuse functions (quadruple zeta for CCSD(T)), on ωB97X-D3(BJ) structures, with a shared spin–orbit shift and, unless the value is vertical, zero-point energy. A member may never have been made. Each ion has the lowest form that any start reached. Other isomers weren't searched for, and may lie lower. The check that follows covers only the members that are marked as within it. On 36 measured adiabatic electron affinities of transition metals' compounds (mostly oxides and carbonyls, with only two halides), ωB97M-V is off by a mean of 0.20 eV (9.8%), which passes the limit of 12% that was set beforehand, as do its trends."], "members": [{"member": "WBr", "note": "The methods disagree on the spin of WBr⁻: the septet is lower in r²SCAN-D4, by up to 0.07 eV. The relaxed WBr⁻ is taken as the quintet in every method. The spin–orbit shift, which is only rough for a transition metal's ions, is 0.26 eV for this value.", "ωB97M-V": 1.74, "PBE0-D3(BJ)": 1.4, "r²SCAN-D4": 1.34, "B2GP-PLYP-D3(BJ)": 1.59, "CCSD(T)": 1.73}, {"member": "WOBr", "note": "The methods disagree on the spin of WOBr⁻: the singlet is lower in r²SCAN-D4, by up to 0.06 eV. The relaxed WOBr⁻ is taken as the triplet in every method.", "ωB97M-V": 1.99, "PBE0-D3(BJ)": 1.68, "r²SCAN-D4": 1.52, "B2GP-PLYP-D3(BJ)": 1.87, "CCSD(T)": 1.92}, {"member": "WO2Br", "ωB97M-V": 2.63, "PBE0-D3(BJ)": 2.44, "r²SCAN-D4": 2.35, "B2GP-PLYP-D3(BJ)": 2.51, "CCSD(T)": 2.62}], "agreement": {"margin": 0.05, "all methods": {"on_each_member's_sign": {"agree": 3, "disagree": 0}, "on_each_pair's_order": {"agree": 3, "disagree": 0}}, "PBE0-D3(BJ) against ωB97M-V": {"on_each_member's_sign": {"agree": 3, "disagree": 0}, "on_each_pair's_order": {"agree": 3, "disagree": 0}, "mean_difference": -0.28, "mean_absolute_difference_as_percent_of_the_mean_size": 13.2, "mean_absolute_difference_in_changes_between_members_as_percent_of_their_mean_size": 16.9}, "r²SCAN-D4 against ωB97M-V": {"on_each_member's_sign": {"agree": 3, "disagree": 0}, "on_each_pair's_order": {"agree": 3, "disagree": 0}, "mean_difference": -0.383, "mean_absolute_difference_as_percent_of_the_mean_size": 18.1, "mean_absolute_difference_in_changes_between_members_as_percent_of_their_mean_size": 21.3}, "B2GP-PLYP-D3(BJ) against ωB97M-V": {"on_each_member's_sign": {"agree": 3, "disagree": 0}, "on_each_pair's_order": {"agree": 3, "disagree": 0}, "mean_difference": -0.13, "mean_absolute_difference_as_percent_of_the_mean_size": 6.1, "mean_absolute_difference_in_changes_between_members_as_percent_of_their_mean_size": 3.4}, "CCSD(T) against ωB97M-V": {"on_each_member's_sign": {"agree": 3, "disagree": 0}, "on_each_pair's_order": {"agree": 3, "disagree": 0}, "mean_difference": -0.03, "mean_absolute_difference_as_percent_of_the_mean_size": 1.4, "mean_absolute_difference_in_changes_between_members_as_percent_of_their_mean_size": 6.7}}}, {"quantity": "the peak of the total cross section for ionisation by electrons, in Å²", "methods_and_checks": ["The binary-encounter-Bethe (BEB) model, on PySCF's Hartree–Fock orbitals with its threshold moved to DFT's ionisation energy, or on G₀W₀'s levels from ωB97X-D3(BJ). Both have core potentials beyond Ne. On 1 measured peak cross section of a transition metal's compound, BEB on Hartree–Fock's levels is off by 0.30 Å² (2.0%), but that is too few to judge."], "members": [{"member": "WBr", "BEB on Hartree–Fock's levels": 10.6, "BEB on G₀W₀'s levels": 11.7}, {"member": "WOBr", "BEB on Hartree–Fock's levels": 9.54, "BEB on G₀W₀'s levels": 11.0}, {"member": "WO2Br", "BEB on Hartree–Fock's levels": 9.77, "BEB on G₀W₀'s levels": 11.3}], "agreement": {"BEB on G₀W₀'s levels against BEB on Hartree–Fock's levels": {"on_each_member's_sign": {"agree": 3, "disagree": 0}, "on_each_pair's_order": {"agree": 3, "disagree": 0}, "mean_difference": 1.36, "mean_absolute_difference_as_percent_of_the_mean_size": 13.7, "mean_absolute_difference_in_changes_between_members_as_percent_of_their_mean_size": 40.6}}}, {"quantity": "the mean static electronic polarisability, in Å³", "methods_and_checks": ["ωB97M-V without its VV10 term, in PySCF, with all electrons in x2c-TZVPPall and diffuse functions. The polarisability is the electronic part alone, from the dipole in small static fields. The check that follows covers only the members that are marked as within it. On 16 measured polarisabilities (of hydrides, halides, three metallocenes and OsO4), ωB97M-V is off by a mean of 0.31 Å³ (3.6%), which passes the limit of 6% that was set beforehand, as do its trends."], "members": [{"member": "WBr", "ωB97M-V": 11.7}, {"member": "WOBr", "ωB97M-V": 10.1}, {"member": "WO2Br", "ωB97M-V": 9.62}]}]}